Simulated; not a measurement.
{"formula": "V2CrGe", "space_group": "P4_2/mmc", "property": "magnetic ordering temperature, exchange couplings and magnons", "method": {"name": "r²SCAN linear response, with a classical Monte Carlo", "program": "The DFT code and UppASD 6.0.2"}, "notes": ["The spins are turned slightly, with all the electrons free to relax, and the energy is mapped on E = −Σ J e·e over pairs of unit vectors, so a positive J favours parallel spins.", "The Curie–Weiss temperature is much rougher than an ordering temperature, and can have the wrong sign where couplings compete.", "A coupling's neighbours are the number of such pairs that an atom of its first site has, on average.", "The remaining notes are on the crystal's structure and ground state.", "r²SCAN puts the magnetic metals Cr, Fe and Co too low in energy beside many of their compounds, so one that has been made can seem unstable, most of all where that element is among its competing phases.", "r²SCAN can give a metal moments that are too large, or that the real one lacks, and can choose the wrong order."], "caution": "Some of these results are doubtful; see the notes after them.", "values": {"neel_temperature_K": 690, "mean_field_temperature_K": 1370, "curie_weiss_temperature_K": -729, "model_keeps_the_order": true, "magnon_bandwidth_meV": 418, "fastest_magnon_speed_km_per_s": 160, "slowest_magnon_speed_km_per_s": 70, "mean_spins_by_hirshfeld_partitioning_μB": {"Cr": 1.87}, "chief_couplings": [{"pair": "Cr–Cr", "distance_Å": 2.35, "neighbours": 2, "spins": "opposed", "J_meV": -138.9}, {"pair": "Cr–Cr", "distance_Å": 4.7, "neighbours": 6, "spins": "67% opposed", "J_meV": 8.6}, {"pair": "Cr–Cr", "distance_Å": 5.25, "neighbours": 4, "spins": "parallel", "J_meV": 9.0}, {"pair": "Cr–Cr", "distance_Å": 5.25, "neighbours": 4, "spins": "parallel", "J_meV": 4.8}, {"pair": "Cr–Cr", "distance_Å": 6.64, "neighbours": 4, "spins": "parallel", "J_meV": 3.1}, {"pair": "Cr–Cr", "distance_Å": 6.64, "neighbours": 8, "spins": "opposed", "J_meV": 0.4}, {"pair": "Cr–Cr", "distance_Å": 7.05, "neighbours": 2, "spins": "opposed", "J_meV": -9.5}, {"pair": "Cr–Cr", "distance_Å": 7.05, "neighbours": 8, "spins": "opposed", "J_meV": -0.5}, {"pair": "Cr–Cr", "distance_Å": 8.14, "neighbours": 8, "spins": "parallel", "J_meV": 1.6}]}, "structure": {"cell": {"a": 4.698, "c": 4.699}, "sites": [["V", "4j", 0.247, 0, 0], ["Cr", "2f", 0.5, 0.5, 0.25], ["Ge", "2c", 0, 0.5, 0]], "relaxed_in": "r²SCAN", "starting_structure": "a calculated one from the Open Quantum Materials Database"}, "ground_state": {"method": "r²SCAN", "program": "dft", "energy_above_hull_meV_per_atom": 19, "magnetic_order": "antiferromagnetic"}, "notes_on_the_results": {"notes": ["The state that began with all its spins parallel has lost its moments, and lies 51 meV per spin above this order in r²SCAN, which is far less than parallel spins do in the model. So its spins don't follow the model, and none of these values can be relied on.", "In this calculation it is a metal. The spins of Cr are given the atoms' own moments, by Hirshfeld's partitioning, since the DFT code's figure for the moment that turns with each is much smaller, or of the other sign. The magnons depend on that choice, and are rough.", "All of one atom's couplings add up to: Cr +353 meV. In such a sum each counts as positive where it favours this order. The model fades them out between 12 and 24 Å, and each sum is of the faded ones, though the chief couplings are given whole. In the model, parallel spins lie 271 meV per spin above this order, with the structure held.", "In the model this order is stable against every small turn, so no spiral, canting or other order lies lower.", "The magnons are from linear spin-wave theory without anisotropy. The higher magnons would be broadened by the electrons' spin flips.", "The response is on a k-mesh of 432 points, with a smearing of 0.1 eV.", "A metal's distant couplings converge slowly. In our test on 142 metals of up to 16 atoms, by the force theorem, a k-mesh 1.5 times as fine, with the couplings faded out by 36 Å, changed the mean-field temperature by a median 1%. It changed those stiffnesses and magnon speeds that we would give as values by a median 3%, and one in ten by over 14%, and it reversed the order's stability against small turns in 9 of the metals."]}, "run_times": {"this_property": ["r²SCAN single point (16 atoms, 72 k-points, spin-polarised, light settings): 16 s on 4 vCPUs (AMD EPYC).", "r²SCAN single point with exchange couplings (16 atoms, 432 k-points, spin-polarised): 33 min on 8 vCPUs (Intel Xeon).", "UppASD, classical Heisenberg Monte Carlo temperature scan with the model's ground state and spin waves (4 spins and 2,280 couplings per cell, supercells of some thousands of spins): 7.2 min on 2 vCPUs (AMD EPYC).", "Together these used 4.6 vCPU-hours."]}}